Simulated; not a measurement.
{"property": "capture of carriers at a defect's level", "host": "crystalline InGaZnO₄, with Ga and Zn ordered in rows", "formula": "InGaZnO4", "space_group": "P2/m", "defect": "N on a site of O next to Zn on a site of Ga", "symbol": "N_O–Zn_Ga", "level": "(+3/+2)", "lies_on": "site 2 of O's 4 kinds (1 Ga and 3 In at a mean 2.15 Å in the crystal)", "method": "Every value is calculated by DFT, and not measured, in our plane-wave PAW DFT code. Each is under its method's name: the screened hybrid HSE06; DD-r²SCAN, which is r²SCAN with a share of 1/ε∞ = 0.247 of unscreened exact exchange; the middle-range hybrid HISS; or plain r²SCAN, whose gap is too narrow. The cell has 168 sites, on r²SCAN's lattice, with one mean-value k-point and smooth cutoffs centred on 510 eV (HSE06 and HISS) and 540 eV (DD-r²SCAN and r²SCAN). Each charge's start came from a search of many sites, shapes and spins in r²SCAN and HSE06, on an earlier build. HSE06 relaxed those starts. To find two states that a downhill path joins, one charge's structure is then given the other charge and relaxed. Each method relaxed both states at those spins, and followed each along the line through the minima, with closed shells kept unpolarised. Lower electronic states were searched for at both minima's structures, and not at the other points. The points take a looser SCF tolerance than the default, which moved a test's energy by under 0.2 meV. Where the carrier leaves its orbital on the defect, the difference of the two curves is extended as a straight line. Levels have Kumagai and Oba's correction (Phys. Rev. B 89, 195205), and count from that method's own band edges. The ions beyond the cell are added, as a second vibration that a point charge displaces, to the relaxation energies, Huang–Rhys factors, light, barriers and cross-sections. Cross-sections follow Alkauskas, Yan and Van de Walle (Phys. Rev. B 90, 075202), on each method's anharmonic curves. All take HSE06's electron–phonon coupling with the bands within 26 meV of the edge, uncorrected for the cell's charge, and a point charge's Sommerfeld factor at HSE06's harmonic mean mass. That analysis is by our own code. There is no spin–orbit coupling, dispersion term, vibrational entropy or narrowing of the gap by vibrations.", "lab_check": {"result": "This kind missed most of the marks that were set before it was compared with measurements. Only its levels passed. The figures are HSE06's, mostly for Si, Ge and GaN, and no gate oxide or silicon nitride was checked.", "levels": "Passed in HSE06 and DD-r²SCAN, and missed in the other two. 55 of 57 were found, and missed by 0.13 eV on average (10% of the gap), and by up to 0.67. DD-r²SCAN's missed by 0.13, HISS's by 0.18 and r²SCAN's by 0.28. Differences within a host missed by 0.14 eV, which is 90% of their mean size, though those over 0.2 eV had the right sign in 93% of pairs. The only three in oxides (Ga₂O₃ and ZnO) were all about 0.4 eV too shallow (34 to 71% of their depth). HSE06's gaps of GaN and AlN are 8% too narrow, and the other hybrids' 5 to 16% too wide. Oxides' gaps may be further off.", "relaxation_energies": "Missed. 20 were too large by 0.17 eV on average (53% of the measured mean), as an offset and not a factor, and the other hybrids' were larger still. In GaN about 0.07 eV of that comes from how the measured ones are defined. Changes within a host were good to 28%, and those over 0.1 eV had the right sign in 96% of pairs. Ten phonon energies were 37% too low, largely as they leave out the ions beyond the cell.", "light": "Missed. All 16 energies were too low, by 0.45 eV on average (17%; DD-r²SCAN's missed by 12% and HISS's by 11%) and by up to 1.3 in ZnO, though changes over 0.2 eV within a host all had the right sign. Ten widths in GaN were within 11% on average, but their order was unreliable.", "cross_sections": "Missed badly. 30 of 44 got a value. The 16 that release under three times their relaxation energy were off by a median factor of 10, and by up to 10⁵. The other 14 were off by a median factor of about 6,000, and by up to 10¹⁰ or more, nearly all too low, as were all 7 at attractive centres.", "barriers": "Missed. The cross-sections' own had a value for only 11, which missed by 0.02 eV on average, or as much as their size. Of the 16 classical barriers on the curves, 8 were under 0.1 eV, and the rest were 0.12 to 2.3 eV. So a high barrier or a small cross-section here doesn't show that the real capture is slow."}, "known_error": "A random sample, of 69 levels of 25 defects, was repeated in HSE06 in a cell about twice as large, at one k-point. In gaps over 2 eV the levels moved by 0.3% of the gap on average, the relaxation energies by 1.5% of their mean and the barriers by 5% of theirs. In narrower gaps those were 1.3%, 7% and 27%, the last mostly in a few cases. Cross-sections typically moved under twofold, but at worst by over 10⁵ (in Ge). By the later, fuller set of those repeats, about one in nine distances between the minima, and one in seven Huang–Rhys factors, moved by 10% or more. Searching 26 crossings in all coordinates changed their barriers by about 20% of their mean, and lowered 5 by over 0.1 eV. In a small cell, VASP's HSE06 repeated 172 sums of the two relaxation energies to 0.3% of their mean in the wider gaps, and to 0.5% in the narrower. In one more it ended in another electronic state, and was 55% higher. A barrier that rests on an extended curve is rough. Searching 61 defects again, with three times the random moves, found a lower state at 7 of their 183 stable charges (4%).", "definitions": "Q is the mass-weighted distance along the straight line from the higher charge's minimum (x = 0) to the lower's (x = 1). A charge's relaxation energy is its energy at the other's structure above its own minimum. Its phonon energy is from the cell's curvature along Q about that minimum, and its Huang–Rhys factor counts the phonons in its relaxation. A barrier on the curves is the least classical energy at which the two states meet, with the carrier at its band's edge. Tunnelling or a crossing off the line can make a real activation energy far lower, and a repulsive centre's field adds to it. Marcus's is (released − λ)²/4λ, for the mean relaxation energy λ, where the two are within twofold. A capture is inverted if it releases more than the final charge's relaxation energy. Light's energies are vertical ones, between the level and that band's edge. They're given where they lie in the gap and both charges keep the carrier on the defect, and don't show that it glows. A width is at half height, for a Gaussian. It takes one vibration along the line for all those in the cell, and so is narrower than they would give wherever soft and stiff ones both take part. A cross-section is for direct capture by many phonons alone, into one final structure, and is the coefficient over √(3kT/m), with the density-of-states mass. It leaves out capture through excited or hydrogen-like states, other vibrations, Auger capture and light, so a real one can be far larger. The carrier is taken to be in its band, though many oxides trap holes by themselves. A host's atom between the sites, with an empty site beside it, has sometimes just swung aside by about 1 Å, with its bonds whole. A small v is a vacancy.", "notes_with_values_in_HSE06_unless_they_name_another_method": ["Some of these results are doubtful; see the notes after them."], "band_gap_eV": {"HSE06": 3.02, "DD-r²SCAN": 4.08, "HISS": 4.04, "r²SCAN": 1.79}, "level_above_valence_band_eV": {"HSE06": 2.81, "DD-r²SCAN": 3.41, "HISS": 3.55, "r²SCAN": 1.76}, "distance_between_the_minima_u½Å": {"HSE06": 3.97, "DD-r²SCAN": 4.14, "HISS": 4.23, "r²SCAN": 3.73}, "longest_move_of_an_atom_Å": {"HSE06": 0.21, "DD-r²SCAN": 0.22, "HISS": 0.23, "r²SCAN": 0.2}, "part_of_each_relaxation_energy_from_ions_beyond_the_cell_eV": 0.26, "states": [{"charge": 3, "net_spin_μB": 1, "structure_in_HSE06": "One N lies between the sites, with 2 O at 1.33 to 1.35 Å and 1 In at 2.28 Å. One Zn lies 0.31 Å from a 5-fold site of Ga, with 4 O at 1.89 to 2.07 Å. A 4-fold site of O is empty, 1.89 Å from the N and 2.23 Å from the Zn. Those two atoms are 2.75 Å apart. Of the host's other atoms, these have drawn together: In–O from 3.38 to 2.26 Å.", "relaxation_energy_eV": {"HSE06": 1.05, "DD-r²SCAN": 1.17, "HISS": 1.25, "r²SCAN": 0.9}, "phonon_energy_meV": {"HSE06": 20, "DD-r²SCAN": 21, "HISS": 21, "r²SCAN": 19}, "Huang_Rhys_factor": {"HSE06": 43.0, "DD-r²SCAN": 47.0, "HISS": 50.0, "r²SCAN": 36.0}}, {"charge": 2, "net_spin_μB": 2, "structure_in_HSE06": "One N lies between the sites, with 2 O at 1.33 to 1.34 Å and 1 In at 2.23 Å. One Zn lies on a 5-fold site of Ga, with 4 O at 1.90 to 2.11 Å. A 4-fold site of O is empty, 2.05 Å from the N and 2.10 Å from the Zn. Those two atoms are 2.82 Å apart. Of the host's other atoms, these have drawn together: In–O from 3.38 to 2.29 Å. Of the host's other atoms, these have drawn apart: O–In from 2.17 to 2.82 Å.", "relaxation_is_a_rough_one_from_an_extended_curve_in": "HSE06, DD-r²SCAN, HISS and r²SCAN", "relaxation_energy_eV": {"HSE06": 0.93, "DD-r²SCAN": 0.96, "HISS": 1.02, "r²SCAN": 0.76}, "phonon_energy_meV": {"HSE06": 18, "DD-r²SCAN": 20, "HISS": 20, "r²SCAN": 16}, "Huang_Rhys_factor": {"HSE06": 41.0, "DD-r²SCAN": 39.0, "HISS": 41.0, "r²SCAN": 35.0}}], "electron_capture": {"reaction": "N_O–Zn_Ga(+3) + e⁻ → N_O–Zn_Ga(+2)", "centre": "attractive", "energy_released_eV": {"HSE06": 0.2, "DD-r²SCAN": 0.67, "HISS": 0.49, "r²SCAN": 0.03}, "barrier_rests_on_an_extended_curve_in": "HSE06, DD-r²SCAN, HISS and r²SCAN", "barrier_on_the_curves_eV": {"DD-r²SCAN": 0.02, "HISS": 0.07}, "Marcus's_barrier_eV": {"HSE06": 0.16, "DD-r²SCAN": 0.04, "HISS": 0.09, "r²SCAN": 0.19}, "absorbed_light_that_frees_the_carrier_eV": {"HSE06": 1.26, "DD-r²SCAN": 1.84, "HISS": 1.74, "r²SCAN": 0.92}, "doubts_on_the_cross_section": "A value over 1.7e-13 cm² passes what s-wave scattering allows at 300 K, so it only shows that the capture is very fast.", "direct_multiphonon_cross_section_at_300_K_cm²": {"HSE06": 5.4e-14, "DD-r²SCAN": 8.3e-12, "HISS": 1.1e-12, "r²SCAN": 1.1e-14}, "its_range_among_the_hybrids_in_decades": 2.2, "in_HSE06": {"coupling_eV_per_u½Å": 0.21, "coupling_taken_at": "N_O–Zn_Ga(+2)", "Sommerfeld_factor_at_300_K": 21.0, "coefficient_at_300_K_cm³_per_s": 1.3e-06, "cross_section_cm²": {"150 K": 4.1e-15, "450 K": 1.4e-13}, "its_activation_energy_near_300_K_eV": 0.08}}, "hole_capture": {"reaction": "N_O–Zn_Ga(+2) + h⁺ → N_O–Zn_Ga(+3)", "centre": "repulsive", "energy_released_eV": {"HSE06": 2.81, "DD-r²SCAN": 3.41, "HISS": 3.55, "r²SCAN": 1.76}, "Marcus's_barrier_eV": {"HSE06": 0.84, "DD-r²SCAN": 1.3, "HISS": 1.28, "r²SCAN": 0.26}, "emitted_light_eV": {"HSE06": 1.76, "DD-r²SCAN": 2.24, "HISS": 2.3, "r²SCAN": 0.87}, "its_width_at_0_K_eV": {"HSE06": 0.45, "DD-r²SCAN": 0.46, "HISS": 0.48, "r²SCAN": 0.43}, "doubts_on_the_cross_section": "The coupling along the line is very weak, as it is where symmetry forbids it, so other vibrations, or a band just past the edge, may carry the capture. A point charge overstates the repulsion of so heavy or weakly screened a carrier.", "direct_multiphonon_cross_section_at_300_K_cm²": {"HSE06": "under 1e-24", "DD-r²SCAN": "under 1e-24", "HISS": "under 1e-24", "r²SCAN": "under 1e-24"}, "in_HSE06": {"coupling_eV_per_u½Å": 0.0015, "coupling_taken_at": "N_O–Zn_Ga(+2)", "Sommerfeld_factor_at_300_K": 1.3e-06}}, "agreement_between_methods": {"the_level_lies": {"in the gap's upper half": "HSE06, DD-r²SCAN, HISS and r²SCAN"}, "the_lower_barrier_on_the_curves_is": {"the electron's": "HSE06, DD-r²SCAN and HISS", "neither, within 0.05 eV or both too high": "r²SCAN"}, "the_electron's_capture_is": {"not inverted": "HSE06, DD-r²SCAN, HISS and r²SCAN"}, "the_hole's_capture_is": {"inverted": "HSE06, DD-r²SCAN, HISS and r²SCAN"}, "range_of_λ_among_the_hybrids_as_percent_of_its_mean": 14}, "atoms_in_HSE06": {"orbital_that_takes_the_carrier": "By Löwdin's projections at x = 0.75 and one k-point, which can make like atoms differ, it has 20% on In3 (mostly p), 16% on In2 (mostly p) and 7% on O8 (mostly p), and 11% on the half of the atoms that is furthest from the defect.", "bonds_and_near_distances_that_change_most_Å_from_+3_to_+2": ["In2–In3 3.63 → 3.35", "In4–O1 2.632 → 2.501", "Ga2–O10 2.249 → 2.168", "O9–In3 2.098 → 2.176", "Ga3–O11 2.100 → 2.174", "O8–Ga1 2.014 → 1.943", "In5–O8 2.303 → 2.236"], "columns": "atom | place at x = 0, in Å from the defect's middle | move to x = 1, in Å | moments at x = 0 and 1, in μB | Bader charges likewise", "nearest_atoms": ["N1 | 0.80 0.99 0.53 | 0.13 0.11 0.05 | 0.55 0.58 | 0.18 0.18", "Zn1 | -0.46 -0.52 -1.38 | 0.00 0.00 0.13 | 0.01 0.07 | 1.33 1.29", "O2 | 1.14 0.61 -0.71 | 0.03 0.07 0.04 | 0.13 0.14 | -0.83 -0.83", "O3 | -0.32 -2.39 -1.20 | 0.00 -0.03 -0.08 | 0.00 0.02 | -1.32 -1.32", "O4 | -2.01 0.55 -1.24 | -0.01 0.00 -0.04 | 0.00 0.02 | -1.32 -1.32", "O5 | -0.25 -0.40 -3.35 | 0.01 0.01 0.08 | 0.00 0.00 | -1.32 -1.33", "In1 | 1.48 0.39 2.62 | -0.03 -0.04 0.00 | 0.02 0.06 | 1.96 1.93", "In2 | -2.12 0.57 2.12 | 0.09 -0.10 -0.10 | 0.01 0.18 | 1.94 1.75", "In3 | -0.36 -2.61 2.13 | -0.03 0.15 -0.14 | 0.00 0.21 | 1.94 1.68", "Zn2 | 1.34 2.63 -1.35 | 0.00 0.03 -0.02 | 0.01 0.01 | 1.36 1.35", "O6 | 2.98 -0.46 1.14 | 0.02 -0.03 -0.02 | 0.02 0.02 | -1.30 -1.30", "O7 | -0.36 1.41 2.94 | 0.01 0.03 0.02 | 0.00 0.03 | -1.28 -1.29", "O8 | -1.90 -1.38 3.01 | -0.13 -0.07 0.10 | 0.00 0.08 | -1.31 -1.32", "In4 | 3.10 3.43 2.04 | -0.02 -0.02 -0.01 | 0.01 0.01 | 1.98 1.98", "In5 | -3.66 -2.39 1.92 | -0.02 -0.01 0.01 | 0.00 0.01 | 1.98 1.98", "O9 | -0.38 -4.44 3.14 | 0.00 0.11 -0.05 | 0.00 0.00 | -1.33 -1.33", "Ga1 | -1.99 -1.43 5.02 | -0.03 -0.01 0.03 | 0.00 0.01 | 1.99 1.99", "Ga2 | -3.60 -2.33 7.50 | -0.01 0.00 0.00 | 0.00 0.00 | 1.99 1.99", "Ga3 | -0.36 -4.34 5.09 | 0.00 0.04 -0.06 | 0.00 0.00 | 2.00 1.99", "O10 | -3.59 -2.35 5.25 | -0.04 -0.01 0.08 | 0.00 0.01 | -1.33 -1.33", "O11 | -0.37 -4.29 7.19 | 0.01 -0.01 0.02 | 0.00 0.00 | -1.33 -1.33"]}, "curves_in_HSE06": {"columns": "x | Q in u½Å | the cell's energy in eV above its own minimum, of N_O–Zn_Ga(+3) | of N_O–Zn_Ga(+2). Brackets mark a point that the curve leaves out, as one charge's electrons are changing their state there or before it, and a dash one that wasn't obtained.", "points": ["-1.85 | -7.34 | 2.603 | (2.840)", "-1.35 | -5.38 | 1.400 | (1.666)", "-0.88 | -3.50 | 0.597 | (0.884)", "-0.42 | -1.68 | 0.138 | (0.427)", "0.00 | 0.00 | 0.000 | (0.243)", "0.25 | 0.99 | 0.049 | (0.188)", "0.50 | 1.99 | 0.196 | (0.112)", "0.75 | 2.98 | 0.443 | 0.034", "1.00 | 3.97 | 0.790 | 0.000", "1.52 | 6.06 | 1.837 | 0.199", "1.90 | 7.54 | 2.828 | 0.616", "2.32 | 9.24 | 4.193 | 1.405", "2.78 | 11.03 | (5.792) | 2.598"]}, "host_crystal": {"primitive_cell_Å": ["6.6346 0.0248 0.0275", "-1.6479 2.8543 0.0000", "1.6985 0.9806 8.6074"], "supercell_matrix": [[-2, -3, 1], [0, 3, -1], [-1, -3, -1]], "nearest_image_Å": 13.2, "means_over_directions_in_r²SCAN": {"optical_permittivity": 4.05, "static_permittivity": 11.9, "mean_longitudinal_optical_phonon_meV": 70}, "masses_of_one_band_and_valley_in_HSE06": {"electron": {"density_of_states": 0.25, "harmonic_mean": 0.25}, "hole": {"density_of_states": 2.1, "harmonic_mean": 1.7}}}, "notes_on_the_results": {"notes_with_values_in_HSE06_unless_they_name_another_method": ["In N_O–Zn_Ga(+3), N has left its site.", "This N_O–Zn_Ga(+2) lies 1.37 eV above the lowest that was found at that charge, which lies on site 1 of O's 4 kinds (2 Ga and 2 Zn at a mean 1.99 Å in the crystal). The level between the two charges' lowest states, which needs a change of site, is at 1.45 eV from the valence band's edge.", "In N_O–Zn_Ga(+2), N has left its site.", "In HSE06, DD-r²SCAN, HISS and r²SCAN the charge correction of N_O–Zn_Ga(+3) is large or fits poorly, so the level is less sure."]}, "run_times": ["HSE06 relaxation and search for lower electronic states in our DFT code, 4 runs (168 atoms): 29 to 75 s each on one H100.", "HSE06 in our DFT code: both charges' relaxations, the points of both curves, and the searches for lower electronic states (168 atoms): 302 s on one H100.", "HSE06 relaxation of the perfect supercell, and band edges in the primitive cell, in our DFT code (168 atoms): 20 s on one H200.", "HSE06 electron–phonon couplings with the band edges in our DFT code (168 atoms): 119 s on one H100.", "DD-r²SCAN in our DFT code: both charges' relaxations, the points of both curves, and the searches for lower electronic states (168 atoms): 425 s on one H100.", "DD-r²SCAN relaxation of the perfect supercell, and band edges in the primitive cell, in our DFT code (168 atoms): 27 s on one H200.", "HISS in our DFT code: both charges' relaxations, the points of both curves, and the searches for lower electronic states (168 atoms): 331 s on one H100.", "HISS relaxation of the perfect supercell, and band edges in the primitive cell, in our DFT code (168 atoms): 41 s on one H200.", "r²SCAN in our DFT code: both charges' relaxations, the points of both curves, and the searches for lower electronic states (168 atoms): 1,540 s on 32 vCPUs (Intel Xeon 6975P-C).", "r²SCAN relaxation of the perfect supercell, and band edges in the primitive cell, in our DFT code (168 atoms): 18 s on 32 vCPUs (AMD EPYC)."]}